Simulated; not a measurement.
{"formula": "TlBa5I5", "space_group": "C2/m", "property": "band gap", "method": {"name": "HSE06, without phonons or spin–orbit coupling, but for the values that name the coupling", "program": "dft", "known_error": "In our tests HSE06 closed several narrow gaps, of up to 0.3 eV, and an optical one of 0.75 eV. A zero can also be false where the real crystal has a lower symmetry."}, "notes": ["The calculation keeps the crystal's symmetry, so it could miss a gap that needs orbitals or charges to order, or atoms to pair."], "values": {"band_gap_eV": 0.0, "band_gap_with_spin_orbit_eV": 0.0}, "structure": {"cell": {"a": 15.796, "b": 6.996, "c": 10.047, "beta": 109.01}, "sites": [["Tl", "2a", 0, 0, 0], ["Ba", "2b", 0, 0.5, 0], ["Ba", "4i", 0.157, 0, 0.8417], ["Ba", "4i", 0.1553, 0, 0.3175], ["I", "2c", 0, 0, 0.5], ["I", "4i", 0.321, 0, 0.6594], ["I", "4i", 0.3341, 0, 0.1766]], "relaxed_in": "r²SCAN+rVV10", "starting_structure": "a calculated one from the Alexandria database"}, "ground_state": {"method": "r²SCAN+rVV10", "program": "dft", "energy_above_hull_meV_per_atom": 23, "band_gap_eV": 0.0, "band_gap_with_spin_orbit_eV": 0.0, "magnetic_order": "none"}, "notes_on_the_results": {"notes": ["The bands touch, cross or nearly do, so any gap is under 0.05 eV.", "The band edges aren't followed once the gap has closed, so how far the bands overlap or have crossed is unknown.", "When HSE06 is made self-consistent with spin–orbit coupling, any gap is still under 0.05 eV.", "The remaining notes are on the crystal's structure and ground state.", "Spin–orbit coupling takes the ground state's density of states at the Fermi level from 0.21 to 0.26 per eV per atom."]}, "run_times": {"this_property": ["HSE06 single point with band energies (11 atoms, 36 k-points, bands at 6 k-points): 46 s on 32 vCPUs (Intel Xeon).", "HSE06+SOC single point with band energies (11 atoms, 36 k-points, bands at 1 k-point): 2.6 min on 32 vCPUs (Intel Xeon).", "Together these used 1.8 vCPU-hours."]}}